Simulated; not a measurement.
{"formula": "NiSeO3·2H2O", "space_group": "P2_1/c", "property": "a calculation that gave no result", "of": {"calculation": "Bader's analysis"}, "method": {"name": "Bader's analysis, for the crystal as relaxed in r²SCAN+U (U = 2.4 eV on Ni)", "program": "dft"}, "notes": ["The remaining notes are on the crystal's structure and ground state.", "In our tests on oxides of divalent Mn or Ni, the gap in r²SCAN with a U was mostly too narrow, by up to 1.8 eV.", "r²SCAN+U can choose the wrong magnetic order, or give one to a crystal that really has none."], "caution": "The crystal's structure or ground state is in some doubt; see the notes after the results.", "structure": {"cell": {"a": 6.449, "b": 8.712, "c": 9.097, "beta": 125.31}, "sites": [["Ni", "4e", 0.1679, 0.1374, 0.0193], ["H", "4e", 0.0799, 0.1317, 0.6423], ["H", "4e", 0.308, 0.0758, 0.6332], ["H", "4e", 0.3049, -0.0164, 0.2969], ["H", "4e", 0.43, 0.1481, 0.3742], ["Se", "4e", 0.2349, 0.6528, 0.3363], ["O", "4e", 0.0902, 0.6715, 0.7641], ["O", "4e", 0.1402, 0.5935, 0.4692], ["O", "4e", 0.1578, 0.1408, 0.5765], ["O", "4e", 0.4078, 0.0642, 0.292], ["O", "4e", 0.4591, 0.2009, 0.0009]], "relaxed_in": "r²SCAN+U (U = 2.4 eV on Ni)", "starting_structure": "a measured one from the Crystallography Open Database"}, "ground_state": {"method": "r²SCAN+U", "program": "dft", "energy_above_hull_meV_per_atom": 0, "magnetic_order": "antiferromagnetic"}, "notes_on_the_results": {"notes": ["The DFT code has no result, since this run didn't finish.", "The remaining notes are on the crystal's structure and ground state.", "In rougher runs, whose k-points may differ, another magnetic order has nearly the lowest one's energy, and a gap in r²SCAN+U that is about 0.4 eV narrower."]}, "run_times": {"this_calculation": ["r²SCAN+U single point with Bader charges, stopped by an error, 2 runs (88 atoms, 48 k-points, spin-polarised): 12 to 17 min each on 16 vCPUs (AMD EPYC).", "r²SCAN+U single point with Bader charges, stopped by an error (88 atoms, 48 k-points, spin-polarised): 12 min on 32 vCPUs (AMD EPYC).", "Together these used 14 vCPU-hours."]}}